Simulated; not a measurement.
{"formula": "Rb2NaCoH6", "space_group": "Fm-3m", "property": "relaxed structure and formation energy", "method": {"name": "r²SCAN", "program": "dft", "known_error": "On compounds other than oxides and halides in our tests, it missed measured formation enthalpies by 0.06 eV per atom and volumes by 1.6% on average. Its competing phases and elements may have used any of our builds. Put on one zero, their energies agreed within 0.13 meV per atom in nine of ten, but about one magnetic run in fifty ended in another state."}, "notes": ["A learned potential took the relaxation's first steps, and DFT finished it. No distortion of lower symmetry was looked for, except any that an order of spins or orbitals brings, so the crystal may be unstable against one.", "The hull is built from a list of measured and predicted phases of these elements, in the same method. Most of those were relaxed by a learned potential and then loosely by DFT, which in a few left the potential's cell as it was.", "In our tests the cohesive energies of 22 transition metals missed by 0.4 eV per atom on average, and a compound carries its elements' errors in proportion.", "The formation energy leaves out zero-point energy, which matters with so much hydrogen.", "Our list of phases has no other structure of this formula, so none was compared.", "The gap in r²SCAN is typically 20 to 30% too narrow, by our tests."], "values": {"formation_energy_eV_per_atom": -0.262, "energy_above_hull_meV_per_atom": 23, "cohesive_energy_eV_per_atom": 2.39, "band_gap_eV": 1.88, "gap_is_direct": false, "least_direct_gap_eV": 1.9, "density_g_per_cm3": 3.21, "volume_Å3_per_atom": 13.38, "magnetic_order": "none", "dimensions_of_bonding": 3, "is_polar": false, "nearest_neighbours_Å": {"Co–H": 1.58, "Na–H": 2.48, "Rb–H": 2.91}, "neighbours": {"Rb": "12 H at 2.91 Å [distorted RbH₁₂ cuboctahedron]", "Na": "6 H at 2.48 Å [NaH₆ octahedron]", "Co": "6 H at 1.58 Å [CoH₆ octahedron]", "H": "1 Co at 1.58 Å, 1 Na at 2.48 Å and 4 Rb at 2.91 Å"}, "shortest_distances_of_other_pairs_Å": {"Rb–Na": 3.52, "Rb–Co": 3.52}, "lowest_mixture_of_other_formulas": [{"formula": "Rb3CoH6", "space_group": "Fm-3m", "share_of_atoms": 0.667, "formation_energy_eV_per_atom": -0.272, "structure_is_from": "Alexandria"}, {"formula": "Na3CoH6", "space_group": "Pnma", "share_of_atoms": 0.333, "formation_energy_eV_per_atom": -0.31, "structure_is_from": "OQMD"}], "energy_above_that_mixture_meV_per_atom": 23}, "structure": {"cell": {"a": 8.12}, "sites": [["Rb", "8c", 0.25, 0.25, 0.25], ["Na", "4a", 0, 0, 0], ["Co", "4b", 0.5, 0.5, 0.5], ["H", "24e", 0.3055, 0, 0]], "relaxed_in": "r²SCAN", "before_relaxation": {"source": "a calculated one from the Alexandria database", "space_group": "Fm-3m", "cell": {"a": 8.137}, "sites": [["Rb", "8c", 0.25, 0.25, 0.25], ["Na", "4a", 0, 0, 0], ["Co", "4b", 0.5, 0.5, 0.5], ["H", "24e", 0.3051, 0, 0]]}}, "notes_on_the_results": {"notes": ["Through its 6 H, Na shares corners with 6 Co. Through its 6 H, Co shares corners with 6 Na. That count leaves out Rb.", "The formation energy is relative to bcc Rb, bcc Na, ferromagnetic fcc Co (lower in r²SCAN than its usual form) and H₂ molecules.", "No moments survive from a start with parallel spins.", "The band gap is indirect, from Γ to X. The least direct gap lies at X."]}, "run_times": {"relaxation_and_ground_state": ["The learned potential PET-OMat, first guess at the structure, which DFT may not use (10 atoms): 9 s on 4 vCPUs (Intel Xeon).", "r²SCAN single point, 2 runs (10 atoms): 4 s (7×7×7 k-mesh) and 5 s (4×4×4 k-mesh, spin-polarised) on 4 vCPUs (Intel Xeon).", "r²SCAN relaxation (10 atoms, 4×4×4 k-mesh, 4 steps): 6 s on 4 vCPUs (Intel Xeon).", "r²SCAN single point with band energies, 3 runs (10 atoms, 4×4×4 k-mesh): from 4 s (bands at 12 k-points) to 5 s (bands at 33 k-points) on 4 vCPUs (Intel Xeon), summing to 13 s.", "Together these used 2.5 vCPU-minutes."]}}